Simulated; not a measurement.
{"formula": "La3CuAu2", "space_group": "Cmmm", "property": "plasma frequency and Fermi velocity", "method": {"name": "r²SCAN", "program": "The DFT code and BoltzTraP2 26.3.1", "known_error": "In our tests on 28 metals, its plasma frequencies missed the measured ones by 13% in the median and were mostly too high, most of all in the magnets Fe and FeSn, at 1.7 and 2.6 times the measured."}, "notes": ["BoltzTraP2 interpolated the bands from 570 irreducible k-points. The sums over the Fermi surface are at 300 K, without spin–orbit coupling. The plasma frequency is Drude's, unscreened. All electrons are taken to have one mean free path λ, which isn't calculated. Correlations that make electrons heavier are left out."], "structure": {"cell": {"a": 5.285, "b": 15.81, "c": 3.749}, "sites": [["La", "2a", 0, 0, 0], ["La", "4i", 0, 0.3366, 0], ["Cu", "2c", 0.5, 0, 0.5], ["Au", "4j", 0, 0.1653, 0.5]], "relaxed_in": "r²SCAN", "starting_structure": "a calculated one from the Alexandria database"}, "values": {"plasma_frequency_eV": 4.88, "rms_fermi_velocity_1e5_m_per_s": 5.81, "resistivity_times_mean_free_path_1e-16_ohm_m2": 12.5, "lowest_plasma_frequency_eV": 4.63, "highest_plasma_frequency_eV": 5.01, "resistivity_times_mean_free_path_along_best_axis_1e-16_ohm_m2": 11.8, "resistivity_times_mean_free_path_along_worst_axis_1e-16_ohm_m2": 14.3}, "ground_state": {"method": "r²SCAN", "program": "dft", "energy_above_hull_meV_per_atom": 66, "magnetic_order": "none"}, "notes_on_the_results": {"notes": ["The plasma frequency is 5.01 eV along c, 5.00 along a and 4.63 along b, with a root mean square of 4.88. On their own k-mesh, these sums have 0.71 states per eV and atom at the Fermi level.", "The resistivity times λ is 11.8 × 10⁻¹⁶ Ω m² along c, 11.9 along a and 14.3 along b, with a harmonic mean of 12.5."]}, "run_times": {"this_property": ["r²SCAN single point with band energies (6 atoms, 288 k-points, bands at 90 k-points): 16 s on 4 vCPUs (AMD EPYC).", "r²SCAN single point with band energies, 4 runs (6 atoms, 288 k-points): from 11 s (bands at 224 k-points) to 16 s (bands at 570 k-points) on 16 vCPUs (AMD EPYC), summing to 57 s.", "BoltzTraP2, band interpolation and Boltzmann transport, 3 runs (6 atoms, 7 bands): from 7 s (570 irreducible k-points) to 8 s (224 irreducible k-points) on 4 vCPUs (AMD EPYC), summing to 23 s.", "Together these used 18 vCPU-minutes."]}}